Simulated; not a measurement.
{"formula": "HfMoCr", "space_group": "Imma", "property": "altermagnetism and spin splitting", "method": {"name": "r²SCAN", "program": "dft", "known_error": "Its classing of a given order agreed with a second analysis for all 137 antiferromagnets in our tests, so it is as sure as the calculated order and structure."}, "notes": ["The values leave out spin–orbit coupling.", "The remaining notes are on the crystal's structure and ground state.", "r²SCAN puts the magnetic metals Cr, Fe and Co too low in energy beside many of their compounds, so one that has been made can seem unstable, most of all where that element is among its competing phases.", "r²SCAN can give a metal moments that are too large, or that the real one lacks, and can choose the wrong order."], "structure": {"cell": {"a": 5.165, "b": 5.176, "c": 7.488}, "sites": [["Hf", "4e", 0, 0.25, 0.6247], ["Mo", "4a", 0, 0, 0], ["Cr", "4c", 0.25, 0.25, 0.25]], "relaxed_in": "r²SCAN", "starting_structure": "a calculated one from the Alexandria database"}, "values": {"is_altermagnet": false, "largest_spin_moment_within_a_sphere_μB": 1.91, "best_other_order_less_best_altermagnet_meV_per_magnetic_atom": -31}, "ground_state": {"method": "r²SCAN", "program": "dft", "energy_above_hull_meV_per_atom": 53, "magnetic_order": "antiferromagnetic"}, "notes_on_the_results": {"notes": ["In the calculated order, spins are opposed in all of the Cr–Cr pairs at 2.58 Å. The real crystal's pattern can be another.", "It isn't an altermagnet, since a translation takes one spin's atoms to the other's, which makes the two spins' bands the same at every k-point. Of the orders that were searched, the best altermagnet lies 31 meV per Cr higher. That compares the best order of each sort on the structure and k-points of the search's rougher runs, and so leaves out what each gains by relaxing."]}}